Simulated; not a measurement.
{"formula": "Fe2Pt2O7", "space_group": "Fd-3m", "property": "effective masses", "method": {"name": "r²SCAN+U without spin–orbit coupling or phonons, as the bare bands' conductivity masses, averaged over each edge's carriers at 300 K", "program": "The DFT code and BoltzTraP2 26.3.1", "known_error": "We have no test on magnets, whose masses depend strongly on the functional and the U."}, "notes": ["The distance to the next band is the least at one k-point, among the states within 0.1 eV of the edge.", "The masses are averaged over magnetic domains.", "Spin–orbit coupling on its heavy atoms can change the masses markedly.", "The moments are held in their order, which a real crystal may have lost at 300 K. Another order, even of nearly the same energy, can halve or double a heavy mass.", "These masses can depend strongly on the U, and with the same U two codes differed by a quarter in one of our tests. Real carriers in such a crystal may hop as small polarons, which are left out.", "The remaining notes are on the crystal's structure and ground state.", "In our tests on oxides, the gap in r²SCAN with a U missed measured ones by 0.5 eV on average, and was about as often too wide as too narrow.", "r²SCAN+U can choose the wrong magnetic order, or give one to a crystal that really has none."], "caution": "Some of these results are doubtful; see the notes after them.", "values": {"electron_mass_mₑ": 1.8, "electron_density_of_states_mass_mₑ": 1.8, "effective_density_of_conduction_states_at_300_K_per_cm3": 5.8e+19, "conduction_bottom_at": "Γ", "distance_to_the_next_conduction_band_of_its_spin_eV": 0.15, "hole_mass_mₑ": 2.8, "hole_density_of_states_mass_mₑ": 3.8, "effective_density_of_valence_states_at_300_K_per_cm3": 1.8e+20, "valence_top_at": "Γ", "distance_to_the_next_valence_band_of_its_spin_eV": 0.34}, "structure": {"origin_choice": 2, "cell": {"a": 9.713}, "sites": [["Fe", "16c", 0, 0, 0], ["Pt", "16d", 0.5, 0.5, 0.5], ["O", "8a", 0.125, 0.125, 0.125], ["O", "48f", 0.3978, 0.125, 0.125]], "relaxed_in": "r²SCAN+U (U = 2.5 eV on Fe)", "starting_structure": "a calculated one from the Alexandria database"}, "ground_state": {"method": "r²SCAN+U", "program": "dft", "energy_above_hull_meV_per_atom": 54, "magnetic_order": "antiferromagnetic"}, "notes_on_the_results": {"notes": ["HSE06 puts the conduction bottom at X, so the electrons' masses may differ from these.", "The gap of these bands, 1.51 eV, is well under HSE06's, 2.68, but HSE06 can overstate the gaps of such compounds, so either may be the nearer."]}, "run_times": {"this_property": ["r²SCAN+U single point with band energies, 5 runs (22 atoms, 6×6×6 k-mesh, spin-polarised): from 23 s (bands at 46 k-points) to 54 s (bands at 247 k-points) on 16 vCPUs (AMD EPYC), summing to 3.7 min.", "BoltzTraP2, band interpolation and Boltzmann transport (22 atoms, 18 bands, 523 irreducible k-points): 10 s on 4 vCPUs (AMD EPYC).", "Together these used 59 vCPU-minutes."]}}